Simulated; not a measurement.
{"formula": "Ba3SrGa2", "space_group": "Pmc2_1", "property": "relaxed structure and formation energy", "method": {"name": "r²SCAN", "program": "dft", "known_error": "On alloys and other crystals with few anions or none in our tests, it missed measured formation enthalpies by 0.05 eV per atom and volumes by 1.5% on average. Its competing phases and elements may have used any of our builds. Put on one zero, their energies agreed within 0.13 meV per atom in nine of ten, but about one magnetic run in fifty ended in another state."}, "notes": ["A learned potential took the relaxation's first steps, and DFT finished it. No distortion of lower symmetry was looked for, except any that an order of spins or orbitals brings, so the crystal may be unstable against one.", "The hull is built from a list of measured and predicted phases of these elements, in the same method. Most of those were relaxed by a learned potential and then loosely by DFT, which in a few left the potential's cell as it was.", "The states at the Fermi level are averaged over about 0.1 eV.", "A label such as Ba1 counts that element's sites, in the structure's order.", "The formation energy is relative to bcc Ba, fcc Sr (ferromagnetic in r²SCAN, unlike the real metal; the moments lower that metal by about 8 meV per Sr atom) and α-Ga.", "Our list of phases has no other structure of this formula, so none was compared."], "caution": "Some of these results are doubtful; see the notes after them.", "values": {"formation_energy_eV_per_atom": -0.303, "energy_above_hull_meV_per_atom": 41, "cohesive_energy_eV_per_atom": 2.57, "band_gap_eV": 0.0, "states_at_fermi_level_per_eV_per_atom": 0.97, "unenhanced_sommerfeld_coefficient_mJ_per_K2_per_mol_of_atoms": 2.29, "density_g_per_cm3": 4.47, "volume_Å3_per_atom": 39.55, "magnetic_order": "antiferromagnetic", "kind_of_order_is_decided_in_this_method": false, "net_moment_μB_per_formula_unit": 0.0, "dimensions_of_bonding": 3, "is_polar": true, "nearest_neighbours_Å": {"Ba–Ga": 3.35, "Sr–Ga": 3.42}, "neighbours": {"Ba1": "5 Ga (1 at 3.44, 2 at 3.56 and 2 at 4.19 Å) and 8 Ba at 3.92 to 4.38 Å", "Ba2": "4 Ga (1 at 3.35, 1 at 3.41 and 2 at 3.48 Å), 4 Ba (1 at 3.92, 2 at 4.15 and 1 at 4.38 Å) and 4 Sr (2 at 4.00 and 2 at 4.03 Å)", "Ba3": "4 Ga (2 at 3.42 and 2 at 3.53 Å), 2 Sr at 3.95 and 4.34 Å and 6 Ba (2 at 3.97, 2 at 4.06 and 2 at 4.15 Å)", "Sr": "3 Ga (1 at 3.42 and 2 at 3.55 Å), 6 Ba at 3.95 to 4.34 Å and 2 Sr at 4.28 Å [2 more Ga at 4.12 Å]", "Ga1": "5 Ba at 3.35 to 3.53 Å and 2 Sr at 3.55 Å", "Ga2": "8 Ba (6 at 3.42 to 3.56 and 2 at 4.19 Å) and 1 Sr at 3.42 Å"}, "lowest_mixture_of_other_formulas": [{"formula": "Ba8Ga7", "space_group": "P2_13", "share_of_atoms": 0.473, "formation_energy_eV_per_atom": -0.468, "structure_is_from": "the Materials Project"}, {"formula": "Ba13Sr2", "space_group": "P-1", "share_of_atoms": 0.286, "formation_energy_eV_per_atom": -0.022, "structure_is_from": "Alexandria"}, {"formula": "Sr8Ga7", "space_group": "P2_13", "share_of_atoms": 0.241, "formation_energy_eV_per_atom": -0.481, "structure_is_from": "the Materials Project"}], "energy_above_that_mixture_meV_per_atom": 41}, "structure": {"cell": {"a": 5.634, "b": 10.467, "c": 8.047}, "sites": [["Ba", "2a", 0, 0.0749, 0], ["Ba", "2a", 0, 0.3293, 0.3572], ["Ba", "2b", 0.5, 0.17, 0.6746], ["Sr", "2b", 0.5, 0.4302, 0.0302], ["Ga", "2a", 0, 0.3565, 0.7793], ["Ga", "2b", 0.5, 0.1513, 0.2509]], "relaxed_in": "r²SCAN", "before_relaxation": {"source": "a calculated one from the Alexandria database", "space_group": "Pmc2_1", "cell": {"a": 5.673, "b": 10.552, "c": 8.023}, "sites": [["Ba", "2a", 0, 0.072, 0], ["Ba", "2a", 0, 0.3297, 0.3548], ["Ba", "2b", 0.5, 0.1743, 0.6764], ["Sr", "2b", 0.5, 0.4318, 0.0332], ["Ga", "2a", 0, 0.3585, 0.7834], ["Ga", "2b", 0.5, 0.1486, 0.2492]]}}, "notes_on_the_results": {"notes": ["The magnetic order is undecided, since the lowest states are too close to rank with confidence. DFT often gives a metal weak moments that the real one lacks, so this one's may not be real."]}, "run_times": {"relaxation_and_ground_state": ["The learned potential PET-MAD, first guess at the structure, which DFT may not use (12 atoms): 15 s on 4 vCPUs (Intel Xeon).", "r²SCAN single point, 2 runs (12 atoms): 21 s (80 k-points, light settings) and 48 s (24 k-points, spin-polarised) on 4 vCPUs (AMD EPYC).", "r²SCAN single point, 16 runs (spin-polarised, light settings): from 18 s (12 atoms, 80 k-points) to 89 s (24 atoms, 48 k-points) on 16 vCPUs (AMD EPYC), summing to 9.9 min.", "r²SCAN relaxation, 5 runs (spin-polarised): from 61 s (12 atoms, 200 k-points, 2 steps) to 3.3 min (24 atoms, 100 k-points, 7 steps) on 16 vCPUs (AMD EPYC), summing to 9.2 min.", "r²SCAN single point with band energies (24 atoms, 100 k-points, bands at 76 k-points, spin-polarised): 3.2 min on 16 vCPUs (AMD EPYC).", "Together these used 6.0 vCPU-hours."]}}